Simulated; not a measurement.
{"formula": "Li2CaPuCl8", "space_group": "P-1", "property": "relaxed structure and formation energy", "method": {"name": "r²SCAN+rVV10", "program": "dft", "known_error": "On compounds of Pa to Cm in our tests, with or without rVV10, it missed over 50 measured formation enthalpies by 0.07 to 0.08 eV per atom and 147 volumes by 2.2% on average."}, "notes": ["A learned potential took the relaxation's first steps, and DFT finished it. No distortion of lower symmetry was looked for, except any that an order of spins or orbitals brings, so the crystal may be unstable against one.", "The values with spin–orbit coupling rest on a further run, with no atom moved and the spins started along c. All the others leave it out. With Pa to Cm we haven't tested the coupling's effect on the formation energy against measurement, and it can differ much between functionals and between programs.", "The hull is built from a list of measured and predicted phases of these elements, in the same method. Most of those were relaxed by a learned potential and then loosely by DFT, which in a few left the potential's cell as it was.", "In our tests the cohesive energies of Th to Cm missed by up to 1 eV per atom.", "The density takes Pu's mass number as 244.", "A label such as Cl1 counts that element's sites, in the structure's order.", "The formation energy is relative to bcc Li, fcc Ca, distorted δ-Pu (not its usual form, antiferromagnetic in r²SCAN+rVV10, unlike the real metal) and Cl₂ molecules.", "Our list of phases has no other structure of this formula, so none was compared.", "A partly filled 5f shell has several states in r²SCAN, and a calculation can end in one that is up to 0.1 eV per atom above the lowest, with another gap and another ranking of the magnetic orders.", "The moments on plutonium are the spins alone, without the orbital moment, which opposes the spin and is usually as large or larger. The real moments on plutonium, and their order, may be quite different, or they may vanish.", "Plutonium has no stable isotope, so this crystal is radioactive.", "r²SCAN+rVV10 can choose the wrong magnetic order, or give one to a crystal that really has none."], "caution": "Some of these results are doubtful; see the notes after them.", "values": {"formation_energy_eV_per_atom": -2.259, "energy_above_hull_meV_per_atom": 47, "cohesive_energy_eV_per_atom": 3.9, "band_gap_eV": 1.16, "gap_is_direct": false, "least_direct_gap_eV": 1.2, "density_g_per_cm3": 3.09, "volume_Å3_per_atom": 26.03, "magnetic_order": "ferromagnetic", "kind_of_order_is_decided_in_this_method": false, "net_moment_μB_per_formula_unit": 4.0, "formation_energy_with_spin_orbit_eV_per_atom": -2.27, "band_gap_with_spin_orbit_eV": 1.17, "dimensions_of_bonding": 3, "is_polar": false, "nearest_neighbours_Å": {"Li–Cl": 2.32, "Pu–Cl": 2.56, "Ca–Cl": 2.67}, "neighbours": {"Li": "4 Cl (2 at 2.32, 1 at 2.36 and 1 at 2.44 Å) [LiCl₄ tetrahedron, angles 99 to 125°]", "Ca": "6 Cl (2 at 2.67, 2 at 2.76 and 2 at 2.79 Å) [CaCl₆ octahedron, angles 79 to 101°]", "Pu": "6 Cl (2 at 2.56, 2 at 2.60 and 2 at 2.67 Å) [PuCl₆ octahedron, angles 84 to 96°]", "Cl1": "1 Pu at 2.60 Å and 1 Ca at 2.76 Å", "Cl2": "1 Li at 2.44 Å, 1 Pu at 2.67 Å and 1 Ca at 2.79 Å", "Cl3": "1 Li at 2.36 Å and 1 Pu at 2.56 Å", "Cl4": "2 Li at 2.32 Å (81° apart) and 1 Ca at 2.67 Å"}, "shortest_distances_of_other_pairs_Å": {"Li–Li": 3.03}, "lowest_mixture_of_other_formulas": [{"formula": "PuCl4", "space_group": "C2/c", "share_of_atoms": 0.417, "formation_energy_eV_per_atom": -2.151, "structure_is_by_analogy": true}, {"formula": "LiCl", "space_group": "Fm-3m", "share_of_atoms": 0.333, "formation_energy_eV_per_atom": -2.126, "structure_is_from": "the Materials Project"}, {"formula": "CaCl2", "space_group": "Pbca", "share_of_atoms": 0.25, "formation_energy_eV_per_atom": -2.808, "structure_is_by_analogy": true}], "energy_above_that_mixture_meV_per_atom": 47}, "structure": {"cell": {"a": 6.322, "b": 6.421, "c": 8.205, "alpha": 73.44, "beta": 89.08, "gamma": 78.35}, "sites": [["Li", "2i", 0.4528, 0.3583, 0.1734], ["Ca", "1a", 0, 0, 0], ["Pu", "1b", 0, 0, 0.5], ["Cl", "2i", 0.1212, 0.2261, 0.6848], ["Cl", "2i", 0.1003, 0.2541, 0.202], ["Cl", "2i", 0.3779, 0.7489, 0.5523], ["Cl", "2i", 0.3942, 0.7416, 0.0598]], "relaxed_in": "r²SCAN+rVV10", "before_relaxation": {"source": "a calculated one from the Alexandria database", "space_group": "P-1", "cell": {"a": 6.593, "b": 6.858, "c": 8.283, "alpha": 73.55, "beta": 89.36, "gamma": 77.76}, "sites": [["Li", "2i", 0.454, 0.3598, 0.174], ["Ca", "1a", 0, 0, 0], ["Pu", "1b", 0, 0, 0.5], ["Cl", "2i", 0.1215, 0.2081, 0.6846], ["Cl", "2i", 0.1323, 0.2176, 0.212], ["Cl", "2i", 0.3542, 0.7438, 0.5577], ["Cl", "2i", 0.3685, 0.7258, 0.053]]}}, "notes_on_the_results": {"notes": ["The lowest orders that were compared lie within 1 meV per magnetic atom of each other, so in this method the crystal would order only below about 10 K, if at all, unless other pairs of spins couple more strongly.", "Through its 4 Cl, Li shares an edge with 1 Li, and corners with 3 Ca and 2 Pu. Through its 6 Cl, Ca shares edges with 2 Pu, and corners with 6 Li. Through its 6 Cl, Pu shares edges with 2 Ca, and corners with 4 Li.", "The CaCl₂ in the mixture lies 10 meV per atom below a measured form, which is in space group Pnnm (COD 1011280).", "The magnetic order is undecided, since the lowest states are too close to rank with confidence.", "The gap depends on the order: in r²SCAN+rVV10 and on the same k-points, another state, with opposed spins and no net moment, has a gap that is 0.07 eV wider.", "The band gap is indirect, from Γ to the zone-boundary point k = (0, 0, 0.5). Both edges of the gap belong to the majority spin. The least direct gap within one spin lies at Γ. r²SCAN puts the filled 5f levels of plutonium too high and the empty ones too low, so the real gap may be much wider than r²SCAN's, as it was by 1.5 to 2 eV in our tests of three dioxides. Here k is in the reciprocal axes of the conventional cell."]}, "run_times": {"relaxation_and_ground_state": ["The learned potential PET-OMat, first guess at the structure, which DFT may not use (12 atoms): 8 s on 4 vCPUs (AMD EPYC).", "r²SCAN+rVV10 single point, 14 runs (spin-polarised): from 21 s (12 atoms, 48 k-points, light settings) to 2.8 min (24 atoms, 70 k-points) on 16 vCPUs, summing to 13 min.", "r²SCAN+rVV10 relaxation (12 atoms, 36 k-points, spin-polarised, 10 steps): 5.2 min on 16 vCPUs (Intel Xeon).", "r²SCAN+rVV10 single point with band energies, 3 runs (12 atoms, spin-polarised): from 51 s (140 k-points, bands at 14 k-points) to 2.2 min (140 k-points, bands at 144 k-points) on 16 vCPUs, summing to 4.1 min.", "r²SCAN+rVV10+SOC single point with band energies (12 atoms, 24 k-points, bands at 16 k-points): 4.0 min on 16 vCPUs (Intel Xeon).", "Together these used 7.0 vCPU-hours."]}}